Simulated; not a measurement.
{"formula": "Ti2VO3(PO4)", "space_group": "P1", "property": "electronic permittivity and Born charges", "method": {"name": "HSE06 perturbation theory, with the ions held, on the structure from r²SCAN+U (U = 1.4 eV on Ti and 1 eV on V), in its magnetic order", "program": "dft", "known_error": "In our tests of HSE06 on 15 magnetic insulators, beside four in which it gave no value or didn't finish, the electronic permittivity was typically 6% from the measured one, and no crystal's mean error was much over 10%, except in two compounds of Eu, whose values were 20 and 51% too high."}, "notes": ["The indices and the reflectance, at normal incidence, hold well below the gap and above the vibrations, and the polarisability is by Clausius and Mossotti's relation. A single permittivity is a mean over directions, and the single index and the reflectance follow from the mean electronic permittivity. The principal indices are listed lowest first, and the birefringence is their spread.", "Tensors have x along a and y in the plane of a and b, and a Born tensor is that of the atom at its site's listed position, with a row for each direction of the field. An element's sites are numbered in the structure's order.", "The structure's stability wasn't tested in HSE06.", "The remaining notes are on the crystal's structure and ground state.", "In our tests on oxides, the gap in r²SCAN with a U missed measured ones by 0.5 eV on average, and was about as often too wide as too narrow.", "r²SCAN+U can choose the wrong magnetic order, or give one to a crystal that really has none.", "With a U, an order of the d orbitals can distort a crystal far more than it really does."], "caution": "Some of these results are doubtful; see the notes after them.", "structure": {"cell": {"a": 4.878, "b": 5.327, "c": 5.385, "alpha": 106.62, "beta": 97.4, "gamma": 97.36}, "sites": [["Ti", "1a", 0, 0, 0], ["Ti", "1a", 0.392, 0.568, 0.9552], ["V", "1a", 0.4057, 0.9381, 0.572], ["P", "1a", 0.8146, 0.476, 0.4774], ["O", "1a", 0.0729, 0.675, 0.6699], ["O", "1a", 0.2, 0.8309, 0.1857], ["O", "1a", 0.214, 0.2047, 0.8417], ["O", "1a", 0.6297, 0.6276, 0.3385], ["O", "1a", 0.6302, 0.8616, 0.8862], ["O", "1a", 0.6463, 0.3296, 0.6298], ["O", "1a", 0.9483, 0.289, 0.2767]], "relaxed_in": "r²SCAN+U (U = 1.4 eV on Ti and 1 eV on V)", "starting_structure": "a calculated one from the Open Quantum Materials Database"}, "values": {"electronic_permittivity": 4.09, "refractive_index": 2.02, "principal_refractive_indices": [1.949, 2.004, 2.11], "birefringence": 0.16, "reflectance_below_the_gap": 0.114, "electronic_polarisability_Å3_per_formula_unit": 15.9, "electronic_permittivity_tensor": [[4.24, 0.03, 0.3], [0.03, 4.02, 0.01], [0.3, 0.01, 4.01]], "born_charges_e": [{"site": "Ti1", "mean": 4.91, "tensor": [[5.59, -0.1, 0.28], [0.37, 4.82, 0.1], [0.1, 0.6, 4.32]]}, {"site": "Ti2", "mean": 4.0, "tensor": [[3.85, 0.96, -0.18], [0.53, 5.06, 0.54], [0.05, 0.22, 3.11]]}, {"site": "V", "mean": 1.95, "tensor": [[1.72, 0.01, -0.12], [-0.01, 2.02, -0.03], [-0.16, 0.25, 2.1]]}, {"site": "P", "mean": 4.18, "tensor": [[4.16, -0.16, -0.07], [-0.34, 3.93, 0.4], [-0.2, 0.19, 4.44]]}, {"site": "O1", "mean": -2.07, "tensor": [[-2.15, -0.38, -0.55], [-0.41, -1.87, -0.57], [-0.47, -0.5, -2.17]]}, {"site": "O2", "mean": -2.18, "tensor": [[-2.3, 1.38, -0.45], [1.15, -2.02, 0.33], [-0.29, 0.25, -2.22]]}, {"site": "O3", "mean": -2.47, "tensor": [[-2.03, -1.2, 0.61], [-1.4, -3.9, 0.03], [0.5, -0.18, -1.48]]}, {"site": "O4", "mean": -1.92, "tensor": [[-1.86, 0.74, -0.52], [0.78, -1.79, 0.31], [-0.44, 0.33, -2.1]]}, {"site": "O5", "mean": -2.41, "tensor": [[-3.48, -1.44, -0.58], [-1.07, -2.16, 0.12], [-0.8, -0.19, -1.59]]}, {"site": "O6", "mean": -1.79, "tensor": [[-1.66, -0.55, 0.53], [-0.47, -2.08, 0.14], [0.59, 0.24, -1.63]]}, {"site": "O7", "mean": -2.21, "tensor": [[-1.84, 0.74, 1.05], [0.86, -2.02, -1.36], [1.12, -1.21, -2.77]]}]}, "ground_state": {"method": "r²SCAN+U", "program": "dft", "energy_above_hull_meV_per_atom": 57, "magnetic_order": "antiferromagnetic"}, "notes_on_the_results": {"notes": ["Where the gap without exact exchange is narrow or closed, as it is here, HSE06's electronic permittivity can be far off.", "The remaining notes are on the crystal's structure and ground state.", "The crystal's relaxation began in space group Cm with 11 atoms in the primitive cell, and didn't keep that symmetry."]}, "run_times": {"this_property": ["HSE06 single point (22 atoms, 32 k-points, spin-polarised): 5.3 min on 16 vCPUs (AMD EPYC).", "HSE06 DFPT permittivity and Born charges with their ground state (22 atoms, 32 k-points, further k-points of its own for the field's response, spin-polarised): 5.4 min on 32 vCPUs (AMD EPYC).", "Together these used 4.3 vCPU-hours."]}}